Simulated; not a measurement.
{"formula": "ZnO", "space_group": "Fm-3m", "property": "Seebeck coefficient against doping and temperature", "of": {"carriers": "holes"}, "method": {"name": "Boltzmann equation at a constant relaxation time, on r²SCAN's bands with spin–orbit coupling", "program": "The DFT code and BoltzTraP2 26.3.1"}, "notes": ["BoltzTraP2 interpolated the bands from 359 k-points that symmetry leaves distinct, and misses further points near the edges by about 1 meV.", "Each mass is that of one parabolic band with as many holes and the same conductivity or Seebeck coefficient.", "While one sign of carrier conducts, the coefficient depends on how the relaxation time changes with energy, and not on its length. The second set of values has scattering in proportion to the density of states, which in doped crystals missed measurements by more, nearly always falling short, and sometimes had the wrong sign.", "Doping only moves the Fermi level in the static crystal's bands, which is crude at 10²¹ per cm³. Phonon drag and polarons are left out, and whether the crystal can be so doped or so heated isn't calculated.", "The remaining notes are on the crystal's structure and ground state.", "A real form can lie above another if it is made at high pressure or temperature. DFT can also misrank two forms, as r²SCAN puts rutile above anatase, and hcp Co above bcc.", "The gap of an oxide of Zn, Cd, In or tetravalent Sn in r²SCAN is often half the real one."], "caution": "Some of these results are doubtful; see the notes after them.", "structure": {"cell": {"a": 4.267}, "sites": [["Zn", "4a", 0, 0, 0], ["O", "4b", 0.5, 0.5, 0.5]], "relaxed_in": "r²SCAN", "starting_structure": "a calculated one from the Materials Project"}, "values": {"net_doping_per_cm3": [1e+18, 1e+19, 1e+20, 1e+21], "seebeck_coefficient_microvolt_per_K": {"300 K": [787, 588, 391, 203], "600 K": [865, 667, 468, 272], "900 K": [901, 704, 506, 308]}, "seebeck_coefficient_with_scattering_by_density_of_states_microvolt_per_K": {"300 K": [710, 513, 320, 157], "600 K": [832, 634, 437, 248], "900 K": [728, 686, 490, 295]}, "conductivity_over_relaxation_time_1e18_per_ohm_m_s": {"300 K": [0.029, 0.29, 2.9, 29], "600 K": [0.028, 0.28, 2.8, 28], "900 K": [0.028, 0.28, 2.8, 28]}, "undoped_seebeck_coefficient_microvolt_per_K": {"900 K": -444}, "undoped_seebeck_coefficient_with_scattering_by_density_of_states_microvolt_per_K": {"900 K": -791}, "undoped_conductivity_over_relaxation_time_1e18_per_ohm_m_s": {"900 K": 0.0013}, "undoped_carriers_of_each_sign_per_cm3": {"900 K": 9300000000000000.0}, "fermi_level_below_the_valence_band_top_eV": {"300 K": [-0.16, -0.1, -0.04, 0.03], "600 K": [-0.38, -0.26, -0.14, -0.02], "900 K": [-0.62, -0.45, -0.27, -0.08]}, "conductivity_mass_in_electron_masses": {"300 K": [0.99, 0.99, 0.99, 0.98], "600 K": [1.0, 1.0, 1.0, 1.0], "900 K": [1.0, 1.0, 1.0, 1.0]}, "seebeck_mass_in_electron_masses": {"300 K": [9.7, 9.7, 9.7, 9.9], "600 K": [8.9, 8.9, 8.9, 8.7], "900 K": [7.9, 7.9, 7.9, 7.8]}, "highest_power_factor_over_relaxation_time_1e10_W_per_m_K2_s": {"300 K": 120, "600 K": 210, "900 K": 260}, "doping_at_that_power_factor_per_cm3": {"300 K": 1e+21, "600 K": 1e+21, "900 K": 1e+21}, "seebeck_coefficient_at_that_power_factor_microvolt_per_K": {"300 K": 203, "600 K": 272, "900 K": 308}, "gap_of_these_bands_eV": 1.56}, "ground_state": {"method": "r²SCAN", "program": "dft", "energy_above_hull_meV_per_atom": 103, "magnetic_order": "none"}, "notes_on_the_results": {"notes": ["The bands have a gap of 1.56 eV, against a gap of 1.57 eV without spin–orbit coupling.", "Within 0.3 eV of their top, the valence bands have maxima at L (4 valleys) and at L (4 valleys, 0.02 eV lower). Valleys with a barrier of under 15 meV between them count as one.", "At 900 K and light doping, the undoped crystal's own electrons and holes shrink the second set's values, which then hang on the gap.", "The undoped values hang on the gap, and the coefficient above all on the assumption that electrons and holes have the same relaxation time. At 900 K they hold only for a perfect crystal, since a real one's defects can outnumber so few carriers. At 900 K the coefficient can be tens of μV/K off, since the sums count no state over 18 kT from the Fermi level. At 300 and 600 K the gap is too wide for the sums to give them.", "The highest power factor is sought among the dopings of 10¹⁷ to 10²¹ per cm³ that give the coefficient the carriers' own sign, and leave the Fermi level within 0.5 eV of the gap. At 300, 600 and 900 K it is still rising at one of those limits.", "The remaining notes are on the crystal's structure and ground state.", "The crystal lies 103 meV per atom above another structure of this formula, a measured one (COD 2300450) in space group P6_3mc."], "on_the_method": {"known_error": "In our only tests with gaps over 1 eV in r²SCAN, on three oxides and TiCoSb, whose gaps reach 2.2 eV, it fell short of all 14 measured coefficients, typically by a third."}}, "run_times": {"this_property": ["r²SCAN+SOC single point with band energies, 3 runs (2 atoms, 432 k-points): from 4 s (bands at 72 k-points) to 9 s (bands at 170 k-points) on 4 vCPUs, summing to 20 s.", "BoltzTraP2, band interpolation and Boltzmann transport (2 atoms, 3 bands, 359 irreducible k-points): 11 s on 4 vCPUs (AMD EPYC).", "BoltzTraP2, band interpolation and search for valleys (2 atoms, 3 bands, 359 irreducible k-points): 10 s on 4 vCPUs (AMD EPYC).", "Together these used 2.7 vCPU-minutes."]}}